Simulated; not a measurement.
{"film": "borosilicate glass with four B to 15 Si", "gas": "Ar", "method": "Plane-wave PAW DFT in VASP 6.6.1, at Γ, in fixed periodic cells with one neutral molecule or atom of the gas. The learned potential PET-MAD-S 1.6, with D3, proposed the sites and paths, and chose the optimiser's steps. Any structure here was then relaxed on r²SCAN+rVV10's own forces, with a cutoff of 400 eV and VASP's standard PAW datasets for most non-metals. Those settings also gave the vibrations, and leave multiple bonds such as N₂'s about 1% too long. Energies are single points at those structures, with more accurate datasets and a cutoff of 600 eV, in r²SCAN+rVV10, rev-vdW-DF2, PBE0-D3(BJ) and r²SCAN. The last lacks long-range dispersion, and any of them may prefer another site or path than the first's. Spin is assumed to be absent. Energies have no zero-point or thermal term, unless they say so.", "cells": "The film is modelled by 5 periodic cells, with no surface, which were chosen from 12 for a low energy and a wide gap. Each was built from chosen groups, with no dangling bond, by Wooten, Winer and Weaire's bond switching on our own rough springs, at a chosen 2.12 g/cm³, so its chemistry is assumed, and a deposited film has more defects. The learned potential PET-MAD-S 1.6 then relaxed each, with or without a brief anneal, and kept whichever of 40 or more local disturbances lowered it, and r²SCAN+rVV10 relaxed it to zero stress. This case tried 5 of them, with their atoms relaxed again in VASP.", "check_against_measurements": "This case has no verdict of its own. r²SCAN+rVV10's medians, with zero-point energy, were compared with measurements by marks that were set beforehand. Plain, melt-quenched amorphous SiO₂ passes, against silica glass. For He, Ne, H₂, O₂, Ar and N₂ the barriers to diffusion are off by 0.11 eV (14%) on average, and the permeabilities, at 200 to 1,000 °C, by a factor of 5. With Kr too, the permeabilities' activation energies are off by 0.16 eV (19%). Ar's barriers are too high, and O₂'s and N₂'s too low. SiO₂ of ordinary density that was built by bond switching is too open: its permeabilities are about 30 times too high, and their activation energies just miss their mark of 25%. A looser set of four barriers to diffusion, whose real films may differ from these cells, is off by 44%, and misses its mark of 35%. He's in amorphous ZrSiO₄ is within 1%, and water's is too low by under 10% in SiO₂ and by about a quarter in porous SiCOH, but H₂'s in hydrogenated carbon is six times too high. Against membranes that probably have pores or defects, with no mark, the activation energies of He and H₂ in SiC:H are six to eight times too high, and in the most methylated SiCOH, He's is about 20% too high and CO₂'s a third of the measured one. So a deposited film may pass a gas far more easily than these cells do.", "known_errors": "These are of the barrier to permeation in r²SCAN+rVV10, with percentages of the values' mean size. A case's cells scatter by 0.42 eV (37%) on average, as a standard deviation, so a median of five is itself rough. In cells of 22 films, nearly all of light elements, eight k-points or single points in a second code (our DFT code) each moved it by under 0.01 eV (under 1%) on average. Relaxing at the final settings moved it by 0.02 eV (1%), mostly through one cell that fell by a fifth. In the learned potential, eight copies of the cell with one molecule lowered it by 0.04 eV (3%) on average, and by up to 0.12 eV, in the 20 that converged. A harder search from another seed gave the same value, to 0.03 eV, in 24 of 28 cells, a lower one in two, a higher one in one, and no path in one. ", "film_alone": {"atoms_in_a_cell": {"Si": 30, "B": 8, "O": 72}, "density_g_per_cm3": 2.19, "median_gap_at_Γ_eV": {"r²SCAN+rVV10": 6.21, "rev-vdW-DF2": 5.44, "PBE0-D3(BJ)": 8.28, "r²SCAN": 6.35}}, "definitions": "A cell's path is the lowest that was found on which the gas can go on without end, in any one direction, through the periodic film. A window is a narrow place between two voids, and a top is a maximum of the energy along a path. The barrier to permeation is the highest top's energy minus the free gas's, and is negative where the whole path lies below that. The barrier to diffusion is that top's energy minus the cell's lowest site's, for a gas that has come to equilibrium among the sites. The gas has to stay whole, with no new covalent bond, though it may bind to a metal's ion, and H₂O, NH₃, HF and H₂ to any cation. Nothing here includes pinholes, cracks, grain boundaries, pores wider than a cell or transport after a reaction, any of which can carry far more in a real film. The potential searched the windows, dropping any hop in which the gas reacts, and it alone shows that a path joins up. DFT converged those of its tops that could be the highest, and their rivals, and then relaxed to both sides of the highest. A ring is a loop of the film's bonds at that top. The gas is followed in straight lines from the top to the minima on both sides, and may cross the smallest ring well before or after the top, which counts only if that ring is still whole. A larger ring is also named if one was found around the gas at the top. A top's lowest vibration is taken for the one along the path, and is left out. The gas's vibrations are harmonic, with the film held. One whose force constant is negative or under 0.05 eV/Å² is listed as soft, and is raised to that wherever it's used. The film's strain energy is that of its atoms as they stand, with the gas taken away, minus the relaxed film's. Two of the film's atoms count as bonded up to 0.33 Å beyond their covalent radii's sum, but not a metal to a metal, Si or Ge, nor two cations that only share an edge. A bond is listed as broken or made only if their distance also changes by more than 0.5 Å.", "cells_with_a_value": 5, "median_barrier_to_permeation_eV": {"r²SCAN+rVV10": 0.88, "rev-vdW-DF2": 1.04, "PBE0-D3(BJ)": 0.99, "r²SCAN": 1.12}, "methods_with_dispersion_agree_on_that": {"on_the_sign": true, "spread_eV": 0.16, "as_a_percent_of_r²SCAN+rVV10's": 18}, "median_barrier_to_diffusion_eV": {"r²SCAN+rVV10": 1.13, "rev-vdW-DF2": 1.29, "PBE0-D3(BJ)": 1.21, "r²SCAN": 1.19}, "r²SCAN+rVV10's_medians_with_the_gas's_zero-point_energy_eV": {"permeation": 0.9, "diffusion": 1.14}, "rough_permeability": {"about": "By transition-state theory at each cell's highest top alone: (kT/h) × (q_top/q_gas) × exp(−E/kT) × L²/(3V) ÷ RT. E is the barrier to permeation with no zero-point energy, L the path's repeat and V the cell's volume. q_top is the partition function of the gas's vibrations there, less the lowest, and q_gas the free ideal gas's in a unit volume, both from the bottoms of their wells. Every method takes r²SCAN+rVV10's vibrations. For a dilute gas, the flux through a film is this times the difference in pressure, divided by the thickness. It leaves out other paths and tops, tunnelling, the film's own motion and any change in the film on heating. It's therefore uncertain by a power of ten at best, and by many where the barrier is high, the film is cold or the cells differ. At 25 °C the median cell's lowest site would be half full at about 1e5 Pa, above which the gas isn't dilute and this may not hold.", "median_log10_of_mol_per_m_s_Pa": {"25 °C": {"r²SCAN+rVV10": -29.3, "rev-vdW-DF2": -31.8, "PBE0-D3(BJ)": -31.1, "r²SCAN": -33.3}, "200 °C": {"r²SCAN+rVV10": -23.7, "rev-vdW-DF2": -25.2, "PBE0-D3(BJ)": -24.8, "r²SCAN": -26.2}, "400 °C": {"r²SCAN+rVV10": -20.8, "rev-vdW-DF2": -21.9, "PBE0-D3(BJ)": -21.6, "r²SCAN": -22.6}, "900 °C": {"r²SCAN+rVV10": -17.9, "rev-vdW-DF2": -18.5, "PBE0-D3(BJ)": -18.4, "r²SCAN": -18.9}}, "r²SCAN+rVV10's_in_each_cell": {"25 °C": [-21.0, -29.3, -35.7, -28.3, -36.7], "200 °C": [-18.3, -23.7, -27.7, -22.9, -28.4], "400 °C": [-16.8, -20.8, -23.7, -20.1, -24.2], "900 °C": [-15.3, -17.9, -19.6, -17.2, -19.8]}}, "by_cell": {"cell 1": {"search": "The potential tried 71 windows and relaxed 9 hops among 13 sites, in 6,376 force calls. The path repeats after 16.8 Å. DFT was run at 1 of its 5 tops, and at 0 of rival paths.", "highest_top": {"energy_above_the_free_gas_eV": {"r²SCAN+rVV10": 0.43, "rev-vdW-DF2": 0.57, "PBE0-D3(BJ)": 0.53, "r²SCAN": 0.65}, "r²SCAN+rVV10": {"it_is": "a converged saddle", "zero-point_energy_above_the_free_gas's_eV": 0.02, "gas's_wavenumbers_per_cm": [70, 210], "nearest_contacts_Å": "Ar···B 2.71, Ar···O 2.77, Ar···O 2.82, Ar···O 2.95, Ar···O 2.97, Ar···O 3.14", "gas's_Bader_charge": 0.0, "from_its_centre_to_the_untouched_film's_nearest_atom_Å": 2.34, "film's_largest_move_Å": "O 0.59", "film's_strain_energy_eV": 0.3, "film's_bonds_changed": "none", "film's_atoms_within_4_Å_of_that_centre": "B 0.79 -1.53 2.09; O -0.60 1.02 -2.50; O -0.55 -1.56 2.29; O 0.51 2.77 -0.88; O 1.56 -0.47 2.48; O 0.44 -1.46 -2.74; O 1.40 -2.58 1.46; Si -0.61 2.54 -1.99; Si -0.64 -0.37 -3.30; O -1.14 -3.41 0.42; Si -1.60 -2.71 1.80; O -3.38 -1.16 -0.81; B 1.67 3.25 -0.39; O 0.87 2.15 2.86; B -1.01 -3.46 -0.94; O 2.80 2.47 -0.40; O -2.04 2.95 -1.34; Si 1.57 0.81 3.46; O -2.13 -0.98 -3.15"}}, "barrier_to_diffusion_eV": {"r²SCAN+rVV10": 0.72, "rev-vdW-DF2": 0.86, "PBE0-D3(BJ)": 0.8, "r²SCAN": 0.76}, "the_step_across_that_top_in_r²SCAN+rVV10": {"gas's_move_Å": 5.0, "film's_largest_move_Å": 0.2, "smallest_ring_found_that_the_gas_passes_through": "Si₇B₃O₁₀", "top_above_the_minima_on_its_two_sides,_at_the_relaxations'_settings_eV": [0.68, 0.5]}}, "cell 2": {"search": "The potential tried 73 windows and relaxed 18 hops among 14 sites, in 12,393 force calls. The path repeats after 11.8 Å. DFT was run at 3 of its 5 tops, and at 1 of rival paths.", "highest_top": {"energy_above_the_free_gas_eV": {"r²SCAN+rVV10": 0.88, "rev-vdW-DF2": 1.03, "PBE0-D3(BJ)": 0.99, "r²SCAN": 1.12}, "r²SCAN+rVV10": {"it_is": "a converged saddle", "zero-point_energy_above_the_free_gas's_eV": 0.02, "gas's_wavenumbers_per_cm": [130, 240], "nearest_contacts_Å": "Ar···O 2.67, Ar···O 2.73, Ar···O 2.80, Ar···B 2.88, Ar···O 2.94, Ar···O 3.03", "gas's_Bader_charge": 0.0, "from_its_centre_to_the_untouched_film's_nearest_atom_Å": 1.92, "film's_largest_move_Å": "O 0.75", "film's_strain_energy_eV": 0.49, "film's_bonds_changed": "none", "film's_atoms_within_4_Å_of_that_centre": "O 1.25 -1.75 -1.57; O -0.24 1.54 2.24; O -2.48 1.04 0.77; B 0.76 -1.00 -2.60; O 1.04 0.32 -2.73; O -2.38 0.47 -1.81; O 1.88 -0.10 2.39; O 2.14 -2.23 0.88; Si -1.84 1.49 2.18; Si 2.54 -1.93 -0.62; Si -2.81 1.56 -0.71; Si 1.26 1.34 2.79; Si 2.06 -1.69 2.40; O 3.49 -0.63 -0.68; O -2.02 2.96 -0.93; O 0.01 -1.67 -3.52; O 2.15 2.50 2.10; B -2.85 -0.51 -2.63; O -2.29 0.38 3.26"}}, "barrier_to_diffusion_eV": {"r²SCAN+rVV10": 1.13, "rev-vdW-DF2": 1.23, "PBE0-D3(BJ)": 1.19, "r²SCAN": 1.16}, "the_step_across_that_top_in_r²SCAN+rVV10": {"gas's_move_Å": 4.4, "film's_largest_move_Å": 0.5, "smallest_ring_found_that_the_gas_passes_through": "Si₉BO₁₀", "larger_ring_found_around_the_gas_at_the_top": "Si₈B₃O₁₁", "top_above_the_minima_on_its_two_sides,_at_the_relaxations'_settings_eV": [0.47, 1.18]}}, "cell 3": {"search": "The potential tried 71 windows and relaxed 10 hops among 15 sites, in 8,353 force calls. The path repeats after 11.7 Å. DFT was run at 1 of its 4 tops, and at 0 of rival paths.", "highest_top": {"energy_above_the_free_gas_eV": {"r²SCAN+rVV10": 1.26, "rev-vdW-DF2": 1.34, "PBE0-D3(BJ)": 1.36, "r²SCAN": 1.49}, "r²SCAN+rVV10": {"it_is": "a converged saddle", "zero-point_energy_above_the_free_gas's_eV": 0.02, "gas's_wavenumbers_per_cm": [140, 260], "nearest_contacts_Å": "Ar···O 2.57, Ar···O 2.65, Ar···O 2.73, Ar···O 2.88, Ar···B 3.04, Ar···Si 3.05", "gas's_Bader_charge": -0.01, "from_its_centre_to_the_untouched_film's_nearest_atom_Å": 2.02, "film's_largest_move_Å": "O 0.57", "film's_strain_energy_eV": 0.66, "film's_bonds_changed": "none", "film's_atoms_within_4_Å_of_that_centre": "O -2.27 -1.13 -0.40; O 2.31 0.20 1.28; O 1.67 2.16 0.10; O -0.23 -2.35 -1.65; B 2.39 1.52 1.08; Si 0.33 3.03 -0.13; O -0.65 2.79 1.14; O -0.45 2.68 -1.51; O 1.88 -1.32 -2.15; O -2.77 1.27 0.83; O 1.79 -2.34 1.23; Si -1.81 -2.09 -1.59; B 1.12 -2.41 -1.82; Si -3.36 -0.10 0.20; Si 2.98 -1.25 1.14; Si -2.20 2.59 1.58; O -2.52 1.46 -2.61; Si -1.25 2.41 -2.89; O 3.75 -1.36 -0.29"}}, "barrier_to_diffusion_eV": {"r²SCAN+rVV10": 1.52, "rev-vdW-DF2": 1.61, "PBE0-D3(BJ)": 1.61, "r²SCAN": 1.58}, "the_step_across_that_top_in_r²SCAN+rVV10": {"gas's_move_Å": 6.1, "film's_largest_move_Å": 0.5, "smallest_ring_found_that_the_gas_passes_through": "Si₆B₂O₈", "top_above_the_minima_on_its_two_sides,_at_the_relaxations'_settings_eV": [0.45, 1.51]}}, "cell 4": {"search": "The potential tried 73 windows and relaxed 20 hops among 15 sites, in 11,798 force calls. The path repeats after 20.0 Å. DFT was run at 3 of its 8 tops, and at 3 of rival paths.", "highest_top": {"energy_above_the_free_gas_eV": {"r²SCAN+rVV10": 0.85, "rev-vdW-DF2": 1.04, "PBE0-D3(BJ)": 0.97, "r²SCAN": 1.11}, "r²SCAN+rVV10": {"it_is": "a converged saddle", "zero-point_energy_above_the_free_gas's_eV": 0.02, "gas's_wavenumbers_per_cm": [130, 230], "nearest_contacts_Å": "Ar···O 2.73, Ar···O 2.75, Ar···O 2.85, Ar···O 2.87, Ar···Si 3.01, Ar···O 3.08", "gas's_Bader_charge": 0.0, "from_its_centre_to_the_untouched_film's_nearest_atom_Å": 2.04, "film's_largest_move_Å": "O 0.78", "film's_strain_energy_eV": 0.54, "film's_bonds_changed": "none", "film's_atoms_within_4_Å_of_that_centre": "O 1.89 1.87 0.59; O -1.13 -2.13 -1.33; O -2.16 -1.56 1.02; O -0.51 2.12 1.87; Si -2.44 -1.68 -0.56; O 1.04 -1.42 -2.52; O 2.81 0.20 -1.31; Si 3.00 0.78 0.20; O -2.93 -0.22 -1.09; B -2.43 0.67 -2.01; O 2.95 -0.45 1.26; Si 0.86 2.82 1.37; Si 2.58 -1.18 -2.11; Si -0.22 -2.40 -2.62; O -1.72 0.28 -3.12; O -2.69 2.00 -1.87; O -1.77 -0.69 3.46; Si -2.84 -1.30 2.45"}}, "barrier_to_diffusion_eV": {"r²SCAN+rVV10": 1.12, "rev-vdW-DF2": 1.29, "PBE0-D3(BJ)": 1.21, "r²SCAN": 1.19}, "the_step_across_that_top_in_r²SCAN+rVV10": {"gas's_move_Å": 6.2, "film's_largest_move_Å": 0.5, "smallest_ring_found_that_the_gas_passes_through": "Si₈O₈", "top_above_the_minima_on_its_two_sides,_at_the_relaxations'_settings_eV": [0.74, 1.15]}}, "cell 5": {"search": "The potential tried 71 windows and relaxed 18 hops among 22 sites, in 13,917 force calls. The path repeats after 11.5 Å. DFT was run at 2 of its 4 tops, and at 0 of rival paths.", "highest_top": {"energy_above_the_free_gas_eV": {"r²SCAN+rVV10": 1.31, "rev-vdW-DF2": 1.35, "PBE0-D3(BJ)": 1.45, "r²SCAN": 1.56}, "r²SCAN+rVV10": {"it_is": "a converged saddle", "zero-point_energy_above_the_free_gas's_eV": 0.03, "gas's_wavenumbers_per_cm": [150, 250], "nearest_contacts_Å": "Ar···O 2.65, Ar···O 2.66, Ar···O 2.83, Ar···O 2.83, Ar···O 2.85, Ar···Si 2.93", "gas's_Bader_charge": -0.01, "from_its_centre_to_the_untouched_film's_nearest_atom_Å": 1.94, "film's_largest_move_Å": "O 0.73", "film's_strain_energy_eV": 0.75, "film's_bonds_changed": "none", "film's_atoms_within_4_Å_of_that_centre": "O 1.70 -0.51 1.97; O -1.49 -0.75 -2.07; O -0.36 -2.61 -1.03; O 0.14 1.66 2.29; O 1.46 2.44 0.15; Si -2.11 0.73 -1.90; O -1.06 2.00 -1.92; B -0.87 -1.97 -2.12; O -3.01 0.84 -0.53; Si 0.37 2.89 1.25; Si 1.02 0.49 3.00; Si 2.50 -1.78 1.40; O 1.56 -2.91 0.75; O -0.92 3.46 0.50; Si 0.31 -3.63 0.02; O 3.48 -1.27 0.21; B -0.05 2.78 -2.45; O -3.32 0.43 2.08"}}, "barrier_to_diffusion_eV": {"r²SCAN+rVV10": 1.6, "rev-vdW-DF2": 1.58, "PBE0-D3(BJ)": 1.68, "r²SCAN": 1.62}, "the_step_across_that_top_in_r²SCAN+rVV10": {"gas's_move_Å": 5.2, "film's_largest_move_Å": 0.3, "smallest_ring_found_that_the_gas_passes_through": "Si₇BO₈", "top_above_the_minima_on_its_two_sides,_at_the_relaxations'_settings_eV": [1.49, 1.06]}}}, "run_times": ["r²SCAN+rVV10 relaxation and vibrations of the free gas, in VASP (1 atoms): 98 s on 16 vCPUs (Intel Xeon).", "single points in r²SCAN+rVV10, then rev-vdW-DF2, then r²SCAN, then PBE0-D3(BJ), in VASP, 16 runs (1 to 111 atoms): 177 to 2,251 s each on 16 vCPUs (AMD EPYC, Intel Xeon).", "r²SCAN+rVV10 relaxation of the film alone, in VASP, 10 runs (110 atoms): 258 to 868 s each on 16 vCPUs (AMD EPYC, Intel Xeon).", "the search for sites and paths with the learned potential PET-MAD-S 1.6, 5 runs (111 atoms): 860 to 2,408 s each on 16 vCPUs (AMD EPYC, Intel Xeon).", "r²SCAN+rVV10 relaxation of the gas at a site, in VASP, 15 runs (111 atoms): 155 to 469 s each on 16 vCPUs (AMD EPYC, Intel Xeon).", "r²SCAN+rVV10 search for the saddle at a top, in VASP, 14 runs (111 atoms): 320 to 875 s each on 16 vCPUs (AMD EPYC, Intel Xeon).", "r²SCAN+rVV10 relaxations from both sides of the highest top, in VASP, 5 runs (111 atoms): 976 to 2,009 s each on 16 vCPUs (AMD EPYC, Intel Xeon).", "single points in r²SCAN+rVV10, in VASP, 10 runs (110 atoms): 228 to 451 s each on 16 vCPUs (AMD EPYC, Intel Xeon).", "r²SCAN+rVV10 vibrations of the gas in the held film, in VASP, 10 runs (111 atoms): 410 to 710 s each on 16 vCPUs (AMD EPYC, Intel Xeon)."]}